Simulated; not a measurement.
{"formula": "Ti3Pd4In", "space_group": "Pmma", "property": "plasma frequency and Fermi velocity", "method": {"name": "r²SCAN", "program": "The DFT code and BoltzTraP2 26.3.1", "known_error": "In our tests on 28 metals, its plasma frequencies missed the measured ones by 13% in the median and were mostly too high, most of all in the magnets Fe and FeSn, at 1.7 and 2.6 times the measured."}, "notes": ["BoltzTraP2 interpolated the bands from 940 irreducible k-points. The sums over the Fermi surface are at 300 K, without spin–orbit coupling. The plasma frequency is Drude's, unscreened. All electrons are taken to have one mean free path λ, which isn't calculated. Correlations that make electrons heavier are left out.", "These are the figures of the magnetic order that is given, and can change much with that order.", "The remaining notes are on the crystal's structure and ground state.", "r²SCAN can give a metal moments that are too large, or that the real one lacks, and can choose the wrong order."], "caution": "The crystal's structure or ground state is in some doubt; see the notes after the results.", "structure": {"cell": {"a": 9.237, "b": 5.81, "c": 4.771}, "sites": [["Ti", "2a", 0, 0, 0], ["Ti", "2e", 0.25, 0, 0.3985], ["Ti", "2f", 0.25, 0.5, 0.4107], ["Pd", "4h", 0, 0.2429, 0.5], ["Pd", "4k", 0.25, 0.2423, 0.8845], ["In", "2b", 0, 0.5, 0]], "relaxed_in": "r²SCAN", "starting_structure": "a calculated one from the Alexandria database"}, "values": {"plasma_frequency_eV": 2.32, "rms_fermi_velocity_1e5_m_per_s": 2.24, "resistivity_times_mean_free_path_1e-16_ohm_m2": 22.2, "lowest_plasma_frequency_eV": 2.22, "highest_plasma_frequency_eV": 2.4, "resistivity_times_mean_free_path_along_best_axis_1e-16_ohm_m2": 20.3, "resistivity_times_mean_free_path_along_worst_axis_1e-16_ohm_m2": 23.8, "spin_polarisation_of_current_percent": 6}, "ground_state": {"method": "r²SCAN", "program": "dft", "energy_above_hull_meV_per_atom": 38, "magnetic_order": "ferromagnetic", "kind_of_order_is_decided_in_this_method": false}, "notes_on_the_results": {"notes": ["The plasma frequency is 2.40 eV along a, 2.35 along b and 2.22 along c, with a root mean square of 2.32.", "The resistivity times λ is 20.3 × 10⁻¹⁶ Ω m² along a, 22.7 along b and 23.8 along c, with a harmonic mean of 22.2.", "The mean plasma frequency is 1.69 eV for the majority spin and 1.60 eV for the minority spin, which add in squares. In these sums the two spins have 0.44 and 0.22 states per eV and atom, with root-mean-square velocities of 1.99 and 2.66 × 10⁵ m/s. With one relaxation time, the current's spin polarisation is 6%, in favour of the majority spin.", "The remaining notes are on the crystal's structure and ground state.", "The magnetic order is undecided, since the lowest states are too close to rank with confidence."]}, "run_times": {"this_property": ["r²SCAN single point with band energies, 10 runs (16 atoms, 384 k-points, spin-polarised): from 26 s (bands at 66 k-points) to 2.0 min (bands at 180 k-points) on 16 vCPUs, summing to 10 min.", "BoltzTraP2, band interpolation and Boltzmann transport, 4 runs (16 atoms, 23 bands): from 5 s (66 irreducible k-points) to 12 s (940 irreducible k-points) on 4 vCPUs (AMD EPYC), summing to 27 s.", "Together these used 2.8 vCPU-hours."]}}